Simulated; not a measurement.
{"formula": "TlGaTe2", "space_group": "I4/mcm", "property": "relaxed structure and ground state", "method": {"name": "r²SCAN+rVV10", "program": "dft", "spin_orbit_shift_from": {"band gap": "r²SCAN+rVV10+SOC", "formation energy": "r²SCAN+rVV10+SOC"}, "in_general": "The crystal is relaxed with density functional theory in a plane-wave PAW code, using r²SCAN+rVV10, with spin. That is r²SCAN, a meta-GGA functional, with the nonlocal rVV10 term for dispersion forces. DFT starts from a learned potential's guess (PET-MAD or PET-OMat) where that lies near the starting structure, and from the starting structure too where the guess goes far. A few collinear magnetic orders are tried wherever a moment survives, and the relaxation keeps the starting symmetry unless such an order lowers it. All this is at 0 K, for perfectly ordered crystals, without zero-point energy, spin–orbit coupling or a Hubbard U."}, "values": {"volume_Å3_per_atom": 30.62, "density_g_per_cm3": 7.18, "formation_energy_eV_per_atom": -0.443, "cohesive_energy_eV_per_atom": 3.04, "band_gap_eV": 0.67, "least_direct_gap_eV": 0.75, "formation_energy_with_spin_orbit_eV_per_atom": -0.404, "band_gap_with_spin_orbit_eV": 0.55, "magnetic_order": "none"}, "structure": {"cell": {"a": 8.465, "c": 6.837}, "sites": [["Tl", "4a", 0, 0, 0.25], ["Ga", "4b", 0, 0.5, 0.25], ["Te", "8h", 0.1691, 0.6691, 0]], "relaxed_in": "r²SCAN+rVV10", "starting_structure": "a measured one from the Crystallography Open Database", "before_relaxation": {"space_group": "I4/mcm", "cell": {"a": 8.429, "c": 6.865}, "sites": [["Tl", "4a", 0, 0, 0.25], ["Ga", "4b", 0, 0.5, 0.25], ["Te", "8h", 0.17, 0.67, 0]]}}, "measured": ["Measured at an unlisted temperature: a = 8.429 Å and c = 6.865 Å (Müller et al., Zeitschrift für anorganische und allgemeine Chemie 398, 207, 1973; COD 1527851). The relaxed volume is 0.4% larger. In the measured cell, the relaxed fractional coordinates put every atom within 0.02 Å of its measured place."], "notes_on_the_results": {"notes": ["Relaxed TlGaTe₂: space group I4/mcm, 8 atoms in the primitive cell, 30.62 Å³ per atom, 7.18 g/cm³", "Neighbours: Tl has 2 Tl at 3.42 Å and 8 Te at 3.58 Å. Ga has 4 Te at 2.65 Å [GaTe₄ tetrahedron, angles 100 to 115°]. Te has 2 Ga at 2.65 Å (80° apart) and 4 Tl at 3.58 Å. The shortest Ga–Ga distance is 3.42 Å.", "Formation energy: −0.443 eV per atom, from hcp Tl (space group P6_3/mmc), α-Ga (space group Cmce) and trigonal Te (space group P3_121).", "Magnetism: no moments survive from a start with parallel spins.", "Band gap (r²SCAN+rVV10): 0.67 eV, indirect, from the zone-boundary point k = (1, 0, 0) to a point near k = (0.5, 0.5, 0.25). The least direct gap is 0.75 eV, at a point near k = (1, 0, 0.13). Here k is in the reciprocal axes of the conventional cell.", "Band gap in r²SCAN+rVV10, with spin–orbit coupling: 0.55 eV, against 0.67 eV without it. With it the gap is direct, or nearly so. The gaps alone don't show whether the coupling has inverted the bands.", "In r²SCAN+rVV10 the coupling raises the formation energy by 0.039 eV per atom, to −0.404."]}, "run_times": {"this_calculation": ["r²SCAN+rVV10 single point, 2 runs (8 atoms): 4 s (45 k-points) and 6 s (32 k-points, spin-polarised) on 4 vCPUs (AMD EPYC).", "r²SCAN+rVV10 relaxation (8 atoms, 96 k-points, 6 steps): 11 s on 4 vCPUs (AMD EPYC).", "r²SCAN+rVV10 relaxation (8 atoms, 192 k-points, 4 steps): 6 s on 16 vCPUs (AMD EPYC).", "r²SCAN+rVV10 single point with band energies, 4 runs (8 atoms, 96 k-points): from 5 s (bands at 10 k-points) to 9 s (bands at 59 k-points) on 4 vCPUs (AMD EPYC), summing to 26 s.", "r²SCAN+rVV10+SOC single point with band energies, 2 runs (8 atoms, 45 k-points): 5 s (bands at 11 k-points) and 11 s (with a search for the band edges over many further k-points) on 16 vCPUs (AMD EPYC).", "Together these used 9.0 vCPU-minutes."]}}